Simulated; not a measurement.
{"formula": "La2CoFeO6", "space_group": "P2_1/c", "property": "band gap", "method": {"name": "HSE06, without phonons or spin–orbit coupling", "program": "dft", "known_error": "In our tests on 44 magnetic insulators of 3d metals, HSE06 missed the measured gap, mostly an edge of absorption, by 0.7 eV on average, and was usually too wide."}, "notes": ["Those differ slightly, which adds to the error of any difference between the runs, and can by itself fail a check.", "The least direct gap is taken within one spin.", "If this gap lies between the filled and the empty d levels of Co, HSE06 may overstate it, since in pyrite it sets such levels over 1 eV farther apart than GW does (Zhang and Jiang, 2021, Front. Chem. 9, 747972).", "HSE06's band edges were sought on its k-mesh, at points where the ground state's bands lie at or near their edges, and where its own levels pointed to a narrower gap. So a place that symmetry doesn't fix is usually taken from those bands, and is only rough.", "Excitations within a partly filled d shell can absorb light far below this gap.", "Coordinates of k are in the reciprocal axes of the conventional cell.", "The remaining notes are on the crystal's structure and ground state.", "r²SCAN+U can choose the wrong magnetic order, or give one to a crystal that really has none."], "structure": {"cell": {"a": 5.499, "b": 5.462, "c": 9.479, "beta": 125.33}, "sites": [["La", "4e", 0.2448, 0.0202, 0.7493], ["Co", "2a", 0, 0, 0], ["Fe", "2d", 0.5, 0, 0.5], ["O", "4e", 0.1875, 0.23, 0.465], ["O", "4e", 0.2335, 0.7231, 0.4648], ["O", "4e", 0.3118, 0.0069, 0.2461]], "relaxed_in": "r²SCAN+U (U = 2.3 eV on Co and 2.5 eV on Fe)", "starting_structure": "a calculated one from the Materials Project"}, "values": {"band_gap_eV": 2.93, "gap_type": "between opposite spins", "valence_top_at": "zone-boundary point k = (0.5, 0, 0)", "conduction_bottom_at": "Γ", "least_direct_gap_eV": 3.44, "least_direct_gap_at": "near k = (0.25, 0.25, −0.25)", "sizes_of_the_largest_moments_within_atomic_spheres_μB": {"Fe": 3.98, "Co": 0.16}}, "ground_state": {"method": "r²SCAN+U", "program": "dft", "energy_above_hull_meV_per_atom": 0, "band_gap_eV": 1.99, "magnetic_order": "ferromagnetic"}, "notes_on_the_results": {"notes": ["The valence top is in the majority spin, and the conduction bottom in the other."]}, "run_times": {"this_property": ["HSE06 single point (20 atoms, 32 k-points, spin-polarised): 98 s on 16 vCPUs (Intel Xeon).", "PBEsol+U single point (20 atoms, 12 k-points, spin-polarised): 11 s on 4 vCPUs (Intel Xeon).", "PBEsol+U single point (20 atoms, 12 k-points, spin-polarised): 6 s on 16 vCPUs (Intel Xeon).", "HSE06 single point, 2 runs (20 atoms, 32 k-points, spin-polarised): 6.4 to 8.0 min each on 16 vCPUs (Intel Xeon).", "PBEsol+U search for the lowest filling of the orbitals (20 atoms, 12 k-points, spin-polarised, light settings): 41 s on 4 vCPUs (Intel Xeon).", "Together these used 4.3 vCPU-hours."]}}